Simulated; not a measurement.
{"formula": "Cm2Tc2O7", "space_group": "Fd-3m", "property": "relaxed structure and formation energy", "method": {"name": "r²SCAN", "program": "dft", "known_error": "On compounds of Pa to Cm in our tests, with or without rVV10, it missed over 50 measured formation enthalpies by 0.07 to 0.08 eV per atom and 147 volumes by 2.2% on average."}, "notes": ["DFT took every step of the relaxation. No distortion of lower symmetry was looked for, except any that an order of spins or orbitals brings, so the crystal may be unstable against one.", "The values with spin–orbit coupling rest on a further run, with no atom moved and the spins started along c. All the others leave it out. With Pa to Cm we haven't tested the coupling's effect on the formation energy against measurement, and it can differ much between functionals and between programs.", "The hull is built from a list of measured and predicted phases of these elements, in the same method. Most of those were relaxed by a learned potential and then loosely by DFT, which in a few left the potential's cell as it was.", "In our tests the cohesive energies of 22 transition metals missed by 0.4 eV per atom on average, and a compound carries its elements' errors in proportion.", "In our tests the cohesive energies of Th to Cm missed by up to 1 eV per atom.", "The density takes Tc's mass number as 98.", "The density takes Cm's mass number as 247.", "A label such as O1 counts that element's sites, in the structure's order.", "Our list of phases has no other structure of this formula, so none was compared.", "Nearly all the compounds of Cm from which the hull is built are copies of like elements' compounds, so a missing competing phase is likelier than usual.", "Its gap is called direct or indirect in the zone of the magnetic cell, which is twice as large as the crystal's primitive cell and folds its bands.", "r²SCAN can choose the wrong magnetic order, or give one to a crystal that really has none."], "caution": "Some of these results are doubtful; see the notes after them.", "structure": {"origin_choice": 2, "cell": {"a": 10.408}, "sites": [["Cm", "16c", 0, 0, 0], ["Tc", "16d", 0.5, 0.5, 0.5], ["O", "8a", 0.125, 0.125, 0.125], ["O", "48f", 0.4191, 0.125, 0.125]], "relaxed_in": "r²SCAN", "before_relaxation": {"source": "a guess, made by putting other elements into another crystal's structure, with its cell estimated from like compounds, by learned potentials and a fit to DFT's volumes", "space_group": "Fd-3m", "origin_choice": 2, "cell": {"a": 10.357}, "sites": [["Cm", "16c", 0, 0, 0], ["Tc", "16d", 0.5, 0.5, 0.5], ["O", "8a", 0.125, 0.125, 0.125], ["O", "48f", 0.4165, 0.125, 0.125]]}}, "values": {"formation_energy_eV_per_atom": -2.585, "energy_above_hull_meV_per_atom": 0, "cohesive_energy_eV_per_atom": 6.22, "band_gap_eV": 1.45, "gap_is_direct": false, "least_direct_gap_eV": 1.52, "density_g_per_cm3": 9.45, "volume_Å3_per_atom": 12.81, "magnetic_order": "antiferromagnetic", "kind_of_order_is_decided_in_this_method": true, "net_moment_μB_per_formula_unit": 0.0, "formation_energy_with_spin_orbit_eV_per_atom": -2.571, "band_gap_with_spin_orbit_eV": 1.36, "dimensions_of_bonding": 3, "is_polar": false, "nearest_neighbours_Å": {"Tc–O": 2.02, "Cm–O": 2.25}, "neighbours": {"Cm": "8 O (2 at 2.25 and 6 at 2.55 Å, the nearest two 180° apart)", "Tc": "6 O at 2.02 Å [TcO₆ octahedron, angles 83 to 97°]", "O1": "4 Cm at 2.25 Å", "O2": "2 Tc at 2.02 Å (131° apart) and 2 Cm at 2.55 Å"}, "shortest_distances_of_other_pairs_Å": {"Cm–Cm": 3.68, "Cm–Tc": 3.68, "Tc–Tc": 3.68}, "lowest_mixture_of_other_formulas": [{"formula": "Cm5Tc2O12", "space_group": "C2/m", "share_of_atoms": 0.691, "formation_energy_eV_per_atom": -2.956, "structure_is_by_analogy": true}, {"formula": "TcO2", "space_group": "P2_1/c", "share_of_atoms": 0.3, "formation_energy_eV_per_atom": -1.667, "structure_is_from": "the Materials Project"}, {"formula": "Tc", "share_of_atoms": 0.009}], "energy_above_that_mixture_meV_per_atom": -43}, "notes_on_the_results": {"notes": ["Through its 8 O, Cm shares edges with 6 Cm and 6 Tc. Through its 6 O, Tc shares edges with 6 Cm, and corners with 6 Tc (Tc–O–Tc 131°).", "The formation energy is relative to antiferromagnetic distorted double hcp Cm, hcp Tc and O₂ molecules.", "The relaxed crystal is itself among the listed phases, one built by analogy with a form of Sm₂Tc₂O₇.", "Technetium and curium have no stable isotopes, so this crystal is radioactive.", "In its magnetic order, a distortion shifts atoms by up to 0.03 Å, which is averaged out in the structure that is given. Before that averaging, Cm has 8 O at 2.25 to 2.57 Å.", "Without a U, the gap in r²SCAN of a compound with moments on an open d shell can be several times too narrow."]}, "run_times": {"relaxation_and_ground_state": ["r²SCAN single point, 15 runs (22 atoms, spin-polarised): from 47 s to 98 s (both of those: 4×4×4 k-mesh, light settings) on 4 vCPUs (Intel Xeon), summing to 19 min.", "r²SCAN single point, 12 runs (spin-polarised): from 17 s (22 atoms, 4×4×4 k-mesh, light settings) to 63 s (44 atoms, 32 k-points, light settings) on 16 vCPUs, summing to 7.8 min.", "r²SCAN relaxation, 2 runs (spin-polarised): 57 s (22 atoms, 4×4×4 k-mesh, 5 steps) and 1.7 min (44 atoms, 3×3×3 k-mesh, 9 steps) on 16 vCPUs.", "r²SCAN single point with band energies, 3 runs (44 atoms, spin-polarised): from 87 s (18 k-points, bands at 12 k-points) to 4.8 min (64 k-points, bands at 29 k-points) on 16 vCPUs (Intel Xeon), summing to 8.0 min.", "r²SCAN+SOC single point with band energies (44 atoms, 18 k-points, bands at 12 k-points): 14 min on 16 vCPUs (Intel Xeon).", "Together these used 10 vCPU-hours."]}}